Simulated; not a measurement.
{"formula": "TlNpVBr6", "space_group": "P-31c", "property": "band gap", "method": {"name": "HSE06, without phonons or spin–orbit coupling", "program": "dft", "known_error": "We have no test on such magnets, and in our tests on four magnetic dioxides of actinides HSE06 missed the measured gap by 0.3 eV on average."}, "notes": ["Whether the gap is direct is judged in the zone of the magnetic cell, which is twice as large as the crystal's primitive cell and folds its bands.", "Spin–orbit coupling, which is left out, may narrow this gap.", "In our tests on 202 insulators with thallium, it took 0.15 eV off the gap in the median, and up to 1.0.", "Excitations within a partly filled d shell can absorb light far below this gap.", "The remaining notes are on the crystal's structure and ground state.", "A partly filled 5f shell has several states in r²SCAN, and a calculation can end in one that is up to 0.1 eV per atom above the lowest, with another gap and another ranking of the magnetic orders.", "The ground state's moments on neptunium are the spins alone, without the orbital moments that spin–orbit coupling brings. The real moments on neptunium, and their order, may be quite different, or they may vanish.", "r²SCAN puts the filled 5f levels of neptunium too high and the empty ones too low, so the real gap may be much wider than r²SCAN's, as it was by 1.5 to 2 eV in our tests of three dioxides.", "r²SCAN+U+rVV10 can choose the wrong magnetic order, or give one to a crystal that really has none."], "caution": "The crystal's structure or ground state is in some doubt; see the notes after the results.", "structure": {"cell": {"a": 7.175, "c": 13.883}, "sites": [["Tl", "2b", 0, 0, 0], ["Np", "2c", "1/3", "2/3", 0.25], ["V", "2d", "2/3", "1/3", 0.25], ["Br", "12i", 0.025, 0.3804, 0.6357]], "relaxed_in": "r²SCAN+U+rVV10 (U = 1 eV on V)", "starting_structure": "a calculated one from the Alexandria database"}, "values": {"band_gap_eV": 3.67, "gap_type": "indirect, but nearly direct", "least_direct_gap_eV": 3.68, "band_gap_with_spin_orbit_eV": null, "sizes_of_the_largest_moments_within_atomic_spheres_μB": {"Np": 3.77, "V": 2.59}}, "ground_state": {"method": "r²SCAN+U+rVV10", "program": "dft", "energy_above_hull_meV_per_atom": 76, "band_gap_eV": 1.9, "band_gap_with_spin_orbit_eV": 1.74, "magnetic_order": "antiferromagnetic"}, "notes_on_the_results": {"notes": ["HSE06 with spin–orbit coupling isn't set up here for magnets. The change that the coupling makes in r²SCAN+U+rVV10 would leave a gap of 3.51 eV, but what it does to this partly filled shell there needn't hold in HSE06.", "The remaining notes are on the crystal's structure and ground state.", "In its magnetic order, a distortion strains the crystal by up to 1.1% and shifts atoms by up to 0.06 Å, which is averaged out in the structure that is given.", "The ground state's band edges weren't searched for again with spin–orbit coupling, so its gap with that may be too wide."]}, "run_times": {"this_property": ["HSE06 single point with band energies, 2 runs (36 atoms, 6 k-points, bands at 8 k-points, spin-polarised): 84 to 89 min each on 32 vCPUs (Intel Xeon).", "PBEsol+U single point, 2 runs (36 atoms, 2 k-points, spin-polarised): 61 s to 9.3 min each on 4 vCPUs (Intel Xeon).", "PBEsol+U search for the lowest filling of the orbitals (36 atoms, 2 k-points, spin-polarised, light settings): 4.0 min on 4 vCPUs (Intel Xeon).", "Together these used 93 vCPU-hours."]}}